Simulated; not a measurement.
{"formula": "InGa2As3", "space_group": "Cc", "property": "point defect", "of": {"defect": "C on As's site", "site": ["As", "4a", 0.364, 0.4071, 0.1102]}, "method": {"name": "r²SCAN+rVV10 supercell at one k-point, searched from several starting structures in PBEsol, corrected for its size, and set against HSE06's band edges", "program": "VASP 6.6.1, with our DFT code for the band edges and the permittivity, and pydefect 0.10.1 for the correction", "known_error": "Twenty-four acceptors' levels were 0.26 eV from measured ones on average, and mostly too deep; formation energies were 0.5 eV off for Schottky and Frenkel pairs, nearly all in halides, and a like calculation of neutral oxygen vacancies was 0.8 eV off."}, "notes": ["Only the nearest neighbours are listed, so longer bonds may be left out."], "caution": "Some of these results are doubtful; see the notes after them.", "values": {"host_band_gap_eV": 1.01, "stable_charges": [0, -1], "transition_levels": [{"charges": "0/-1", "above_valence_band_eV": 0.02, "below_conduction_band_eV": 0.99, "kind": "shallow acceptor"}], "formation_energy_with_fermi_level_at_valence_band_top_eV": {"0": 2.3, "-1": 2.32}, "formation_energy_with_fermi_level_in_mid_gap_eV": 1.81, "growth_for_these_energies": {"favours_the_defect": "most", "chemical_potentials_from_elements_at_0_K_eV": {"C": 0.0, "As": -0.72}, "in_equilibrium_with": ["the phases into which the crystal would decompose, in its place", "elemental C", "elemental In", "solid InAs from the Materials Project"]}}, "structure": {"cell": {"a": 7.085, "b": 12.295, "c": 7.073, "beta": 109.27}, "sites": [["In", "4a", 0, 0.086, 0], ["Ga", "4a", 0.0003, 0.417, -0.0001], ["Ga", "4a", 0.4992, 0.246, -0.0006], ["As", "4a", 0.364, 0.4071, 0.1102], ["As", "4a", 0.3675, 0.2399, 0.6302], ["As", "4a", 0.3918, 0.0817, 0.1321]], "relaxed_in": "r²SCAN+rVV10", "starting_structure": "a calculated one from the Alexandria database"}, "ground_state": {"method": "r²SCAN+rVV10", "program": "our DFT code", "energy_above_hull_meV_per_atom": 11, "magnetic_order": "none"}, "notes_on_the_results": {"notes": ["Charges from +1 to −1 were calculated, in a supercell of 48 atoms whose images lie 10.8 Å apart. There, at one mean-value k-point, away from Γ, VASP relaxed twelve defect structures with PBEsol, and then, with r²SCAN+rVV10, the best at each charge that the defect held. A relaxation stops, often at its first step in the second functional, once it is predicted to gain under 4 meV more in the first or 8 meV in the second, and that gain is counted. One that runs out of steps may have up to 50 meV left. The size correction (after Kumagai and Oba) uses a static permittivity of 14.3 to 14.4 by axis. Of three sites it is on the one that is lowest at a charge of −1, by 0.04 and 0.05 eV in PBEsol. Its other charges were started only there, and on another site its levels may differ.", "Aligned by the mean electrostatic potential, HSE06's valence-band top lies 0.15 eV below r²SCAN+rVV10's, and its conduction-band bottom 0.23 eV above r²SCAN+rVV10's, whose gap is 0.63 eV with the supercell's settings. Unless it is said below, a deep level stays put while those edges move, so its depth changes by that edge's shift.", "The level (0/−1) is shallow: no deeper state of its hole was found by a search that began in PBEsol, and a hydrogen-like model with a calculated band mass of 0.29 free-electron masses binds it by roughly 0.019 eV.", "At a charge of −1, it has 2 Ga at 2.02 Å and 2 In at 2.24 Å, where As had 2 Ga at 2.44 Å and 2 In at 2.61 Å.", "These energies put the crystal 11 meV per atom above its competing phases of other formulas, which is within the functional's error, so it is taken as level with them, which narrows the chemical potentials' range or fixes them.", "With the Fermi level at the valence-band top, the formation energy is 3.90 eV at a charge of +1. By these runs that charge is never stable, and in a larger cell the defect may not keep it.", "The remaining notes are on the crystal's structure and ground state.", "At its size, the gap in r²SCAN+rVV10 is typically 20 to 40% too narrow, by our tests, and can be under half the real one."]}, "run_times": {"this_property": ["Our DFT code, r²SCAN single point, 2 runs (12 atoms): 11 s (36 k-points) and 29 s (135 k-points) on 4 vCPUs (AMD EPYC).", "Our DFT code, r²SCAN single point with band energies (12 atoms, 100 k-points, bands at 150 k-points): 32 s on 16 vCPUs (AMD EPYC).", "Our DFT code, r²SCAN single point with band energies, 2 runs (12 atoms): 19 s (4×4×4 k-mesh, bands at 4 k-points) and 25 s (100 k-points, bands at 5 k-points) on 4 vCPUs (AMD EPYC).", "Our DFT code, HSE06 single point with band energies (12 atoms, 4×4×4 k-mesh, bands at 2 k-points): 3.1 min on 16 vCPUs (AMD EPYC).", "Our DFT code, r²SCAN DFPT Γ-point phonons, permittivity and Born charges with their ground state (12 atoms, 135 k-points, further k-points of its own for the field's response): 3.8 min on 16 vCPUs (AMD EPYC).", "pydefect, finite-size charge corrections, 11 runs: 2 to 3 s each on 4 vCPUs (AMD EPYC), summing to 26 s.", "Its runs, timed or not, include those on the perfect crystal, and any on an element, but not those behind its hull of competing phases."]}}